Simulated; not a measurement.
{"material": "amorphous SiO₂/largely crystalline HfO₂ with an oxide layer of Be, at 10.9×10¹⁴ cations/cm²", "family": "thinner and thicker dipole layers between amorphous silica and largely crystalline hafnia", "design": {"dopant": "Be", "codopant": null, "share": 50, "cations": 12}, "added_cations_1e14_per_cm2": {"Be": 10.88}, "method": "Learned potentials made this structure. NEP89 quenched the two films, and PET-MAD relaxed them, and then, with every mass set to 25 u, melted the middle of the stack at 5000 K, held it at 3200 K for 4.5 ps, cooled it to 1400 K in 9 ps and then to 100 K, and relaxed it. r²SCAN at 500 eV (PAW, Γ point, dipole correction) then relaxed it for up to 12 steps, towards 0.12 eV/Å. Atoms tagged 0 stayed where the potentials put them, and those tagged 2 moved as one body. The undoped stacks' and crystalline oxides' values were calculated beforehand in the DFT code, with the same PAW files. A threshold shift is the vacuum step of a blank, which is the same stack with a layer of HfO₂, less this stack's. The blank's layer has as many cations as this one. What HSE06 adds to the blank is taken from a blank with eight. No cell was tested for whether bonds still join the silica to the hafnia.", "check_against_measurements": "At this dose the method failed its check. With La, Al and Y, mean shifts from the blank were 0.37 V off, where predicting no shift gives 0.29, though the three came out in the measured order. From the stack with no layer, which wasn't the check's zero, they were 0.20 V off. The measured values were interpolated or scaled from other doses, and the other elements and quantities are unchecked at this one. No measured shift was compared for Be.", "limits": "There is no silicon channel, gate metal or fixed charge, and the layer was put at the interface by hand. The potentials have no explicit long-range electrostatics. PET-MAD's energies favour large dipoles more than r²SCAN's do, so it probably exaggerates differences between layers. The slab's free faces can set its gap. The melt's height is fixed by an assumed volume for each oxide, which the added thickness mostly repeats.", "note": "This is one small glass. Its step scatters from glass to glass by 0.6 to 1.2 V, depending on the layer, so only the mean of many is a prediction. A state's shares are as the DFT code divides it among the atoms, and another division would give other shares.", "zero_of_the_shifts": "The blank only adds HfO₂ to HfO₂, which should shift nothing, yet its vacuum step lies 0.41 ± 0.05 V from that of the stack with no layer, for an unknown cause. So the zero of these shifts is unsure by about that much, and those from the blank were mostly more negative than the measured ones. This layer's mean shift is negative from the blank and positive from the stack with no layer, so the calculation doesn't show which way it moves a threshold.", "threshold_shift_of_all_cells_V": {"mean": -0.054, "standard_error": 0.084, "cells": 128, "mean_from_the_stack_with_no_layer": 0.356}, "r2SCAN": {"vacuum_step_hafnia_less_silica_eV": -1.382, "slab_gap_eV": 4.24, "highest_filled_state_shares": {"O": 0.93, "Si": 0.0, "Hf": 0.06, "Be": 0.02}, "lowest_empty_state_shares": {"O": 0.39, "Si": 0.0, "Hf": 0.61, "Be": 0.0}, "threshold_shift_V": -0.474, "largest_force_left_eV_per_angstrom": 0.101, "dopants": {"Be": {"effective_coordination_number": 3.26, "oxygen_bond_angstrom": 1.591, "share_of_its_oxygens_on_Si": 0.38, "share_of_its_oxygens_on_Hf": 0.62}}, "Si_O_Si_bridges": 43, "oxygens_on_one_Si": 10, "O_O_bonds": 0}, "structure_from_the_learned_potentials": {"cell_angstrom": [10.5, 10.5, 28.0], "elements": "O O Si O O Si O Si Si O O O Si O O O O O O O O O O Si O O O O O Si Si O Si Si O O O O Si O O O O Si Si O Si Si Si O O Si Si O Si O O O Si O O O Si O Si O O Si O O O Si O O Hf O O O Hf O Hf O O O O O O Hf O O Hf O O O O O Hf O Hf O Hf O Hf O Hf Hf O Hf Hf Hf O Hf O O Hf O O Hf O Hf O Hf O O O O O O O O Hf Hf O Hf O O O O Hf O Hf O O O O Be Be O O O O O Be Be Be O O O O Be Be Be Be Be O O Be Be", "tags": "101110010000011110111100011001100101111000100010100000101101001000011010121221211211122112111121122211222212222121212122112212211112111222211212111111111111111111111111", "positions_angstrom": [[7.02, 7.192, 11.541], [4.267, 9.809, 8.726], [3.919, 0.74, 11.726], [0.326, 0.38, 15.113], [8.681, 9.306, 17.734], [1.011, 0.326, 6.678], [6.202, 9.382, 6.805], [7.046, 0.376, 11.745], [4.406, 6.244, 7.147], [1.91, 1.123, 5.577], [3.037, 5.492, 7.538], [6.726, 3.792, 5.118], [10.164, 8.204, 6.566], [1.032, 6.343, 9.993], [7.276, 0.016, 13.306], [0.664, 10.462, 12.47], [9.021, 4.197, 10.926], [7.624, 4.59, 7.536], [1.886, 9.27, 10.226], [5.476, 0.414, 11.394], [3.729, 1.931, 12.764], [3.15, 0.987, 10.278], [8.337, 10.475, 7.796], [10.288, 6.881, 9.107], [7.386, 8.302, 8.844], [1.946, 4.004, 9.313], [7.813, 9.655, 10.967], [5.408, 3.419, 7.399], [9.9, 5.67, 8.101], [1.72, 9.427, 11.843], [6.681, 6.611, 13.038], [10.489, 1.35, 7.384], [3.357, 1.663, 6.104], [1.931, 5.101, 10.512], [8.288, 2.269, 6.464], [1.04, 4.329, 11.829], [3.323, 5.558, 11.11], [10.005, 6.127, 12.931], [7.823, 8.123, 10.412], [9.252, 4.658, 5.614], [2.946, 2.609, 7.385], [0.332, 9.541, 5.953], [3.212, 9.884, 12.364], [2.288, 4.052, 7.713], [7.985, 3.82, 6.146], [8.599, 2.178, 9.1], [8.007, 3.019, 10.348], [4.647, 9.438, 7.185], [2.782, 10.245, 9.274], [0.233, 6.815, 5.931], [1.908, 10.267, 7.903], [6.268, 4.406, 8.389], [8.918, 1.454, 7.702], [4.84, 5.424, 5.781], [8.126, 3.93, 14.309], [10.433, 8.205, 8.18], [1.307, 7.956, 12.403], [6.649, 3.804, 9.841], [7.622, 9.087, 7.459], [9.228, 7.32, 10.274], [4.16, 0.255, 6.332], [5.475, 5.844, 8.356], [9.928, 4.626, 12.228], [4.175, 7.852, 6.938], [10.364, 5.351, 6.569], [8.543, 8.26, 6.406], [1.026, 4.237, 6.712], [0.209, 7.503, 13.512], [4.786, 3.857, 15.311], [4.233, 2.712, 5.188], [7.656, 1.87, 11.438], [5.255, 3.833, 5.803], [8.005, 7.75, 19.472], [6.646, 0.754, 22.822], [7.042, 2.593, 18.767], [6.649, 4.253, 22.832], [1.395, 0.752, 22.823], [9.431, 3.601, 13.367], [2.69, 9.494, 22.454], [8.12, 10.247, 15.413], [6.994, 6.079, 18.777], [9.416, 2.502, 21.063], [5.811, 0.659, 18.891], [0.68, 2.216, 16.897], [5.89, 2.829, 17.187], [9.088, 7.754, 22.875], [6.694, 6.0, 20.87], [4.466, 4.405, 17.382], [5.586, 4.355, 19.202], [6.691, 9.504, 20.865], [1.687, 6.179, 18.836], [0.359, 0.693, 19.086], [0.949, 9.461, 17.153], [5.531, 7.71, 19.247], [6.695, 2.51, 20.868], [3.485, 9.709, 17.221], [9.658, 4.772, 17.401], [1.443, 5.998, 20.87], [2.693, 2.498, 22.456], [6.647, 7.755, 22.824], [6.742, 9.192, 18.83], [8.112, 4.304, 18.7], [7.942, 9.5, 22.449], [4.163, 9.496, 21.063], [0.029, 0.752, 21.349], [7.943, 2.5, 22.453], [6.35, 8.714, 16.783], [7.943, 6.0, 22.456], [2.692, 5.995, 22.458], [0.028, 7.75, 21.35], [3.836, 7.748, 22.88], [4.421, 1.0, 17.169], [3.841, 4.246, 22.882], [8.753, 4.358, 15.724], [5.277, 7.748, 21.353], [3.82, 8.422, 15.004], [4.165, 5.998, 21.07], [9.951, 0.492, 17.198], [1.395, 7.747, 22.826], [0.032, 4.251, 21.353], [2.933, 4.94, 13.551], [2.038, 9.595, 18.836], [9.088, 0.748, 22.874], [9.414, 9.502, 21.057], [7.197, 2.622, 14.568], [3.836, 0.742, 22.876], [1.445, 2.508, 20.869], [0.934, 5.765, 16.952], [0.312, 4.214, 19.116], [2.803, 7.732, 18.843], [2.283, 9.504, 15.598], [5.282, 4.25, 21.357], [2.877, 4.526, 18.718], [1.789, 2.587, 18.647], [2.962, 0.916, 18.997], [4.168, 2.5, 21.069], [1.441, 9.499, 20.866], [9.091, 4.249, 22.876], [5.277, 0.748, 21.35], [0.168, 7.677, 19.21], [5.322, 7.391, 15.563], [1.398, 4.25, 22.831], [8.452, 1.597, 17.889], [9.416, 6.001, 21.066], [5.624, 1.022, 15.535], [7.762, 9.281, 16.477], [7.022, 0.835, 14.744], [8.777, 6.506, 17.599], [5.084, 6.37, 13.326], [1.124, 7.404, 14.886], [1.677, 2.749, 14.218], [5.828, 6.008, 17.048], [9.247, 7.817, 18.488], [2.948, 1.854, 14.052], [3.807, 5.718, 12.546], [2.851, 0.895, 15.31], [6.978, 7.79, 14.2], [9.609, 8.744, 13.75], [3.395, 5.873, 15.971], [1.84, 6.316, 15.811], [10.404, 10.227, 13.756], [3.751, 4.818, 14.818], [1.923, 3.862, 13.222], [5.848, 2.679, 15.477], [3.322, 2.656, 17.242], [7.395, 5.198, 13.496], [8.024, 9.259, 14.079], [1.211, 1.78, 15.377]]}, "structure_after_r2SCAN": {"cell_angstrom": [10.5, 10.5, 28.0], "elements": "O O Si O O Si O Si Si O O O Si O O O O O O O O O O Si O O O O O Si Si O Si Si O O O O Si O O O O Si Si O Si Si Si O O Si Si O Si O O O Si O O O Si O Si O O Si O O O Si O O Hf O O O Hf O Hf O O O O O O Hf O O Hf O O O O O Hf O Hf O Hf O Hf O Hf Hf O Hf Hf Hf O Hf O O Hf O O Hf O Hf O Hf O O O O O O O O Hf Hf O Hf O O O O Hf O Hf O O O O Be Be O O O O O Be Be Be O O O O Be Be Be Be Be O O Be Be", "tags": "101110010000011110111100011001100101111000100010100000101101001000011010121221211211122112111121122211222212222121212122112212211112111222211212111111111111111111111111", "positions_angstrom": [[6.985, 7.172, 11.432], [4.267, 9.809, 8.726], [3.924, 0.697, 11.663], [0.244, 0.386, 14.875], [8.595, 9.225, 17.56], [1.011, 0.326, 6.678], [6.202, 9.382, 6.805], [7.021, 0.353, 11.657], [4.406, 6.244, 7.147], [1.91, 1.123, 5.577], [3.037, 5.492, 7.538], [6.726, 3.792, 5.118], [10.164, 8.204, 6.566], [1.049, 6.35, 9.955], [7.201, -0.065, 13.203], [0.666, 10.407, 12.282], [8.995, 4.201, 10.847], [7.624, 4.59, 7.536], [1.952, 9.157, 10.152], [5.465, 0.37, 11.251], [3.787, 1.89, 12.698], [3.094, 0.964, 10.256], [8.337, 10.475, 7.796], [10.288, 6.881, 9.107], [7.386, 8.302, 8.844], [1.923, 3.976, 9.294], [7.856, 9.66, 10.914], [5.408, 3.419, 7.399], [9.9, 5.67, 8.101], [1.752, 9.357, 11.749], [6.673, 6.555, 12.91], [10.489, 1.35, 7.384], [3.357, 1.663, 6.104], [1.929, 5.098, 10.46], [8.288, 2.269, 6.464], [1.014, 4.315, 11.742], [3.345, 5.549, 11.0], [9.967, 6.09, 12.842], [7.84, 8.123, 10.386], [9.252, 4.658, 5.614], [2.946, 2.609, 7.385], [0.332, 9.541, 5.953], [3.226, 9.833, 12.3], [2.288, 4.052, 7.713], [7.985, 3.82, 6.146], [8.599, 2.178, 9.1], [7.979, 3.009, 10.327], [4.647, 9.438, 7.185], [2.783, 10.218, 9.252], [0.233, 6.815, 5.931], [1.908, 10.267, 7.903], [6.268, 4.406, 8.389], [8.918, 1.454, 7.702], [4.84, 5.424, 5.781], [8.044, 3.836, 14.127], [10.433, 8.205, 8.18], [1.317, 7.901, 12.325], [6.619, 3.789, 9.836], [7.622, 9.087, 7.459], [9.245, 7.321, 10.278], [4.16, 0.255, 6.332], [5.475, 5.844, 8.356], [9.904, 4.595, 12.144], [4.175, 7.852, 6.938], [10.364, 5.351, 6.569], [8.543, 8.26, 6.406], [1.026, 4.237, 6.712], [0.175, 7.47, 13.394], [4.65, 3.724, 15.094], [4.233, 2.712, 5.188], [7.63, 1.856, 11.411], [5.255, 3.833, 5.803], [7.88, 7.654, 19.263], [6.495, 0.667, 22.58], [6.93, 2.504, 18.536], [6.498, 4.166, 22.59], [1.244, 0.665, 22.58], [9.408, 3.536, 13.254], [2.539, 9.407, 22.211], [8.109, 10.191, 15.281], [6.879, 5.993, 18.552], [9.265, 2.415, 20.821], [5.692, 0.578, 18.666], [0.566, 2.164, 16.674], [5.787, 2.763, 16.966], [8.936, 7.667, 22.632], [6.543, 5.913, 20.628], [4.339, 4.316, 17.194], [5.455, 4.274, 18.977], [6.54, 9.417, 20.623], [1.564, 6.094, 18.609], [0.221, 0.607, 18.843], [0.844, 9.407, 16.892], [5.409, 7.631, 18.995], [6.544, 2.423, 20.626], [3.39, 9.613, 17.019], [9.534, 4.678, 17.207], [1.292, 5.911, 20.628], [2.542, 2.411, 22.214], [6.496, 7.668, 22.582], [6.63, 9.106, 18.61], [7.988, 4.218, 18.501], [7.791, 9.413, 22.207], [4.012, 9.409, 20.821], [-0.122, 0.665, 21.107], [7.792, 2.413, 22.211], [6.285, 8.639, 16.558], [7.792, 5.914, 22.213], [2.54, 5.908, 22.216], [-0.123, 7.664, 21.107], [3.685, 7.661, 22.638], [4.31, 0.915, 16.976], [3.69, 4.159, 22.64], [8.596, 4.284, 15.553], [5.126, 7.661, 21.11], [3.752, 8.316, 14.824], [4.014, 5.911, 20.828], [9.825, 0.413, 16.921], [1.244, 7.66, 22.583], [-0.119, 4.164, 21.111], [2.873, 4.949, 13.405], [1.891, 9.507, 18.603], [8.936, 0.661, 22.632], [9.263, 9.415, 20.815], [7.107, 2.533, 14.361], [3.684, 0.656, 22.634], [1.294, 2.421, 20.627], [0.806, 5.654, 16.728], [0.183, 4.122, 18.899], [2.674, 7.645, 18.606], [2.233, 9.432, 15.388], [5.131, 4.163, 21.114], [2.747, 4.443, 18.52], [1.657, 2.496, 18.431], [2.827, 0.819, 18.776], [4.017, 2.413, 20.827], [1.29, 9.412, 20.624], [8.94, 4.162, 22.634], [5.126, 0.661, 21.108], [0.042, 7.599, 18.972], [5.267, 7.307, 15.371], [1.247, 4.164, 22.589], [8.34, 1.54, 17.628], [9.264, 5.914, 20.824], [5.558, 0.926, 15.365], [7.698, 9.195, 16.305], [6.955, 0.757, 14.607], [8.661, 6.416, 17.387], [5.075, 6.335, 13.216], [1.063, 7.372, 14.772], [1.672, 2.734, 14.078], [5.737, 5.898, 16.815], [9.116, 7.732, 18.27], [2.968, 1.861, 13.963], [3.794, 5.708, 12.439], [2.788, 0.831, 15.144], [7.002, 7.717, 14.064], [9.579, 8.721, 13.568], [3.286, 5.77, 15.828], [1.75, 6.231, 15.645], [10.369, 10.202, 13.543], [3.655, 4.747, 14.673], [1.888, 3.85, 13.092], [5.749, 2.589, 15.285], [3.216, 2.573, 17.064], [7.352, 5.108, 13.29], [8.0, 9.191, 13.938], [1.137, 1.741, 15.182]]}, "run_times": ["melt and quench of 2 cells with the learned potential PET-MAD, 64 runs (168 atoms): 2,757 to 4,748 s each on 4 vCPUs (AMD EPYC, Intel Xeon).", "r²SCAN relaxation, 128 runs (168 atoms): 110 to 756 s each on 16 vCPUs (AMD EPYC, Intel Xeon).", "HSE06 single point, 4 runs (168 atoms): 396 to 638 s each on 16 vCPUs (AMD EPYC, Intel Xeon)."]}